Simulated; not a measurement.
{"formula": "LaAg", "space_group": "Pm-3m", "property": "relaxed structure and ground state", "method": {"name": "BEEF-vdW", "program": "VASP 6.6.1", "in_general": "The crystal is relaxed with density functional theory in VASP, a plane-wave PAW code, using BEEF-vdW, a nonlocal van der Waals functional that was trained on molecules, solids and surfaces, with spin. DFT starts from a learned potential's guess (PET-MAD or PET-OMat) where that lies near the starting structure, and from the starting structure too where the guess goes far. A few collinear magnetic orders are tried wherever a moment survives, and the relaxation keeps the starting symmetry unless such an order lowers it. All this is at 0 K, for perfectly ordered crystals, without zero-point energy, spin–orbit coupling or a Hubbard U. VASP gives the energies, forces and stresses, and our own optimiser moves the atoms and the cell, with the stress corrected for the finite cutoff."}, "values": {"volume_Å3_per_atom": 28.83, "density_g_per_cm3": 7.11, "formation_energy_eV_per_atom": -0.273, "band_gap_eV": 0.0, "magnetic_order": "none"}, "structure": {"cell": {"a": 3.863}, "sites": [["La", "1a", 0, 0, 0], ["Ag", "1b", 0.5, 0.5, 0.5]], "relaxed_in": "BEEF-vdW", "starting_structure": "a calculated one from the Materials Project", "before_relaxation": {"space_group": "Pm-3m", "cell": {"a": 3.811}, "sites": [["La", "1a", 0, 0, 0], ["Ag", "1b", 0.5, 0.5, 0.5]]}}, "notes_on_the_results": {"notes": ["Relaxed LaAg: space group Pm-3m, 2 atoms in the primitive cell, 28.83 Å³ per atom, 7.11 g/cm³", "Neighbours: La has 8 Ag at 3.35 Å and 6 La at 3.86 Å. Ag has 8 La at 3.35 Å [cube]. The shortest Ag–Ag distance is 3.86 Å.", "Formation energy: −0.273 eV per atom, from double hcp La (space group P6_3/mmc) and fcc Ag (space group Fm-3m).", "Magnetism: no moments. No lower state came from starting with parallel spins. The first, coarse run had moments, which died in the relaxation.", "Band gap (BEEF-vdW): none, so it is a metal. The density of states at the Fermi level, averaged over about 0.1 eV, is 1.08 per eV per atom."]}, "run_times": {"this_calculation": ["The learned potential PET-MAD, first guess at the structure, which DFT may not use (2 atoms): 10 s on 4 vCPUs (AMD EPYC).", "VASP, BEEF-vdW single point, 3 runs (2 atoms, light settings): from 20 s (686 k-points) to 33 s (686 k-points, spin-polarised) on 16 vCPUs, summing to 76 s.", "The learned potential PET-OMat, finite-difference Hessian to precondition DFT's relaxation, 3 runs (2 atoms): 6 to 9 s each on 4 vCPUs (Intel Xeon), summing to 24 s.", "VASP, BEEF-vdW relaxation, 3 runs (2 atoms, 3 steps): from 68 s to 3.4 min (both of those: 864 k-points, spin-polarised) on 16 vCPUs, summing to 6.4 min.", "VASP, BEEF-vdW single point with band energies (2 atoms, 686 k-points, bands at 85 k-points): 36 s on 16 vCPUs (Intel Xeon).", "Together these used 2.3 vCPU-hours."]}}